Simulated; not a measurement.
{"formula": "Ca2Fe2O7", "space_group": "Imma", "property": "a calculation that gave no result", "of": {"calculation": "magnetocrystalline anisotropy", "settings": {"functional": "r2SCAN", "self-consistent": false}}, "method": {"name": "magnetocrystalline anisotropy, for the crystal as relaxed in r²SCAN+U (U = 2.5 eV on Fe)", "program": "dft"}, "notes": ["The remaining notes are on the crystal's structure and ground state.", "r²SCAN+U can choose the wrong magnetic order, or give one to a crystal that really has none."], "caution": "The crystal's structure or ground state is in some doubt; see the notes after the results.", "structure": {"cell": {"a": 6.95, "b": 9.746, "c": 7.17}, "sites": [["Ca", "4a", 0, 0, 0], ["Ca", "4c", 0.25, 0.25, 0.25], ["Fe", "4b", 0, 0, 0.5], ["Fe", "4d", 0.25, 0.25, 0.75], ["O", "4e", 0, 0.25, 0.8482], ["O", "8h", 0, 0.091, 0.2796], ["O", "16j", 0.2032, 0.1192, 0.5666]], "relaxed_in": "r²SCAN+U (U = 2.5 eV on Fe)", "starting_structure": "a guess, made by putting other elements into another crystal's structure, and relaxing or resizing it with learned potentials"}, "ground_state": {"method": "r²SCAN+U", "program": "dft", "energy_above_hull_meV_per_atom": 135, "magnetic_order": "antiferromagnetic", "kind_of_order_is_decided_in_this_method": false}, "notes_on_the_results": {"notes": ["The anisotropy is not settled, since the spins' response to spin–orbit coupling comes out unstable. An unstable response may be the method's fault, or the calculated collinear order may be no minimum.", "The remaining notes are on the crystal's structure and ground state.", "The magnetic order is undecided, since the lowest states are too close to rank with confidence.", "In its magnetic order, a distortion shifts atoms by up to 0.02 Å, which is averaged out in the structure that is given.", "The crystal comes out as a metal with its U, which suits insulators: a U favours moments, and an order of charges or orbitals that would open a gap can be missed."]}, "run_times": {"this_calculation": ["r²SCAN single point with force-theorem magnetic anisotropy, stopped by an error, 2 runs (22 atoms, 180 k-points, spin-polarised): 2.1 to 2.2 min each on 16 vCPUs (AMD EPYC).", "r²SCAN single point with force-theorem magnetic anisotropy, stopped by an error (22 atoms, 180 k-points, spin-polarised): 3.4 min on 32 vCPUs (AMD EPYC).", "Together these used 3.0 vCPU-hours."]}}